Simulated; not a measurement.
{"formula": "Y5Ru3Ga2", "space_group": "I2_13", "property": "optical response and colour of a metal", "method": {"name": "r²SCAN", "program": "dft", "known_error": "In our tests on 21 metals, its reflectance near 633 nm missed the measured one by 4 percentage points in the median, but by 19 to 28 in copper, TiN and AuAl₂, and in an earlier test by 38 in VN."}, "notes": ["The spectrum is that of independent particles, without local fields or spin–orbit coupling. The free electrons' damping isn't calculated, but taken as 0.1 eV. The transitions between bands are smeared by 0.1 eV, and their lifetimes, which would smooth peaks and dips, are left out.", "A reflectance is a flat surface's at normal incidence, and the colour is that of its mirror reflection in daylight. They and ε are means over polarisations. The film is free-standing and has that mean ε, and the sunlight is AM1.5G. The sphere is far smaller than the wavelength, and a value for a range is a mean over photon energy.", "The lowest plasmon is taken as the first energy at which ε₁ rises through zero with an ε₂ under 2, or under 5 if that zero is sharp. The strongest peak of energy loss can lie far higher. Over 8 eV ε₁ often grazes zero, so the plasmon can be many eV wide, and another zero could have counted. Its energy hasn't been tested against measurement."], "values": {"unscreened_plasma_energy_of_free_electrons_eV": 1.83, "lowest_plasmon_eV": 14.16, "interband_onset_eV": null, "reflectance_percent": {"450 nm": 53, "550 nm": 52, "633 nm": 51, "650 nm": 51}, "permittivity_at_633_nm": {"ε1": 7.8, "ε2": 22}, "interband_ε2": {"0.5 eV": 45, "0.75 eV": 32, "1 eV": 29, "1.25 eV": 25, "1.5 eV": 22, "2 eV": 22, "3 eV": 18, "5 eV": 6.6}, "colour_CIELAB": {"L*": 77, "a*": 0, "b*": -2, "C*": 2}, "sunlight_absorbed_by_an_opaque_piece_percent": 47, "daylight_through_a_10_nm_film_percent": 20, "absorption_of_a_small_sphere_in_water_um2_per_um3": {"400 to 700 nm": 11, "700 to 1350 nm": 4.5}, "mean_interband_ε2_from_800_to_2500_nm": 29}, "structure": {"cell": {"a": 9.581}, "sites": [["Y", "8a", 0.1083, 0.1083, 0.1083], ["Y", "12b", 0.4334, 0, 0.25], ["Ru", "12b", 0.8716, 0, 0.25], ["Ga", "8a", 0.2922, 0.2922, 0.2922]], "relaxed_in": "r²SCAN", "starting_structure": "a guess, made by putting other elements into another crystal's structure, and relaxing or resizing it with learned potentials"}, "ground_state": {"method": "r²SCAN", "program": "dft", "energy_above_hull_meV_per_atom": 0, "magnetic_order": "none"}, "notes_on_the_results": {"notes": ["The mean ε₁ first rises through zero at 0.34 eV, but with an ε₂ of 64 that is too damped to count as a plasmon. The lowest zero that is sharp, or has little loss, is the plasmon at 14.16 eV.", "The mean ε₂ of the transitions between bands is already over 1 at 0.3 eV, the lowest energy that is looked at, so no onset is given. A clear window, in which it stays under 1 just above the plasmon, is looked for only where the plasmon lies under 5 eV.", "The absorption of a small sphere of it in water has no strong, clear peak between 0.5 and 5 eV, but rises to 82 μm² per μm³ by 5 eV. The sphere's plasmon needs ε₁ near −3.5 and a small ε₂."]}, "run_times": {"this_property": ["r²SCAN single point with independent-particle optics (20 atoms, 6×6×6 k-mesh, 334 bands, k·p interpolation between the k-points): 2.9 min on 4 vCPUs (AMD EPYC)."]}}